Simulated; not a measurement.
{"formula": "AgSiF5", "space_group": "C2/c", "property": "lattice thermal conductivity", "of": {"temperature_K": 600}, "method": {"name": "the phonons' Boltzmann equation with three-phonon, four-phonon and isotope scattering, and wave-like tunnelling between branches, on forces from r²SCAN", "program": "The DFT code, phono3py 4.13 and FourPhonon 1.3, with our own scripts for the force constants", "known_error": "In our tests near 300 K, some in PBEsol, crystals that were too anharmonic for this method or had imaginary modes came out at 0.3 to 4 times the measured value."}, "notes": ["The crystal is taken as perfectly ordered, and any mixing of its elements on one kind of site, as in a solid solution, would usually lower the conductivity, and greatly if their masses differ widely.", "An element's sites are numbered in the order in which the structure lists them.", "Wavevectors q are in the reciprocal axes of the conventional cell. After ≡ comes the shortest equivalent one.", "The remaining notes are on the crystal's structure and ground state.", "r²SCAN puts Cu's and Ag's filled d levels too high, so such a compound's gap is typically 1 to 2 eV too narrow, and can close."], "caution": "Some of these results are doubtful; see the notes after them.", "values": {"conductivity_W_per_m_K": null}, "structure": {"cell": {"a": 8.318, "b": 9.614, "c": 6.024, "beta": 126.26}, "sites": [["Ag", "4e", 0, 0.1259, 0.25], ["Si", "4c", 0.25, 0.25, 0], ["F", "4e", 0, 0.6926, 0.25], ["F", "8f", 0.1702, 0.095, 0.0164], ["F", "8f", 0.236, 0.3051, 0.2495]], "relaxed_in": "r²SCAN", "starting_structure": "a calculated one from the Alexandria database"}, "ground_state": {"method": "r²SCAN", "program": "dft", "energy_above_hull_meV_per_atom": 20, "magnetic_order": "none"}, "notes_on_the_results": {"notes": ["The conductivity isn't settled, since at 600 K the calculated widths of its phonons are on average 18.9% of their frequencies, counting none as over 100%, and we trust this perturbation theory only up to 8%. Without four-phonon scattering, whose calculated rates are unsure once they are so high, the mean width would be 8.8%. The fitted force constants give no imaginary phonon.", "The solution itself came to 1.25 W/(m K), as a mean over directions. That and the figures below may be far off, and count as no values. In our tests, crystals that were too anharmonic mostly came out at 0.4 to 0.9 times their measured conductivities, but CuI at 4 times. The force constants were fitted to the forces in 100 randomly displaced supercells, with Born charges found by perturbation theory with r²SCAN.", "By direction, the solution came to 1.60 W/(m K) along a, 0.54 along b and 0.80 along c, and its principal values are 0.54, 0.76 and 2.46. The lowest lies along b.", "The heat capacity is 2.76 MJ/(m³ K). In displacements as large as classical thermal motion's, the cubic forces are 21% of the harmonic ones. The strongest bonds set that figure, which says little of a loosely held atom. Over all the modes, most of which carry little heat, the phonons' widths are on average 18.9% of their frequencies, and would be 8.8% without four-phonon scattering. Four-phonon collisions make 31% of the scattering of those that carry the heat.", "Half of the heat is carried by phonons below 330 cm⁻¹, and nine tenths below 581, in a spectrum that reaches 888 and whose widest gap runs from 708 to 774. Half is carried by free paths of over 0.83 nm, in modes that hold 5.6% of the heat capacity. Half is carried by phonons that are faster than 2.6 km/s, and half by those that live longer than 0.21 ps. These medians follow whichever modes still carry the heat, so more scattering can raise them. Those figures are of the mean over directions. In the worst one, half of the heat is carried by modes that hold 0.48% of the heat capacity, and the carriers' velocities have a median component that way of 1.5 km/s, and their lifetimes a median of 0.68 ps. In the best, those are 5.0%, 2.8 km/s and 0.19 ps.", "By frequency, in steps of 100 cm⁻¹ from zero, the shares of the heat are 29, 7, 7, 22, 15, 12 and 5%, with 3% above 700. By branch, counted from the lowest at each wavevector, the first 6 carry 10, 8, 7, 1, 1 and 1%, and the other 36 together 72%.", "These are the 8 modes with the largest shares of the heat on this mesh of 630 wavevectors, each with its number of equivalent wavevectors, its frequency, speed and lifetime, and their joint share: branch 2 at q = (0, 0, 1/9), ×2, 19 cm⁻¹, 2.7 km/s, 6.1 ps, 0.9%; branch 23 at q = (0, 1/5, 1/9), ×4, 359 cm⁻¹, 17 km/s, 0.12 ps, 0.8%; branch 3 at q = (1/7, 0, −1/9), ×2, 29 cm⁻¹, 4.2 km/s, 2.4 ps, 0.8%; branch 1 at q = (1/7, 0, −1/9), ×2, 5 cm⁻¹, 2.3 km/s, 7.8 ps, 0.8%; branch 3 at q = (1/7, 1/5, −1/9), ×4, 33 cm⁻¹, 3.7 km/s, 1.6 ps, 0.7%; branch 3 at q = (0, 0, 1/9), ×2, 36 cm⁻¹, 4.8 km/s, 1.5 ps, 0.7%; branch 3 at q = (1/7, 0, 0), ×2, 38 cm⁻¹, 4.4 km/s, 1.6 ps, 0.6%; branch 3 at q = (0, 1/5, 0), ×2, 22 cm⁻¹, 3.0 km/s, 3.0 ps, 0.6%. The modes nearest Γ also stand for the longer waves that the mesh misses, so their shares, and those of the lowest frequencies, depend on the mesh. The four-phonon rates are sampled at random, so the lifetime and share of a mode that is scattered mostly that way can be far off.", "It would be 31% higher without four-phonon scattering, the same with one isotope of each element, and 2% lower by relaxation times, which treat every collision as resisting the flow. Tunnelling between modes gives 49% of it, or 0.61 W/(m K), which is left out of the shares of the heat above. Our own correction for the longest sound waves, which phono3py's mesh samples poorly, gives 2% of the conductivity. In grains of 100 nm, whose walls scatter every phonon, it is 1.24 W/(m K), or 99% as much. That includes 0.61 W/(m K) of tunnelling, which was calculated again with the walls' scattering added to the modes' widths. Of the heat in those grains, tunnelling aside, half is carried below 332 cm⁻¹ and nine tenths below 583, and the lowest three branches carry 24%. With tunnelling, the conductivity within such a grain is 1.58 W/(m K) along a, 0.53 along b and 0.79 along c. Tunnelling isn't calculated again for the mean values without four-phonon scattering and with one isotope of each element, but is held at 0.61 W/(m K).", "By the fitted force constants, the lowest optical mode at Γ is 50 cm⁻¹, with 63% of its kinetic energy on F (32% on F3 and 26% on F1) and 37% on Ag; and the lowest mode of the waves that double the cell, at the zone-boundary point q = (1, 0, 0) ≡ (0, 1, 0), is 13 cm⁻¹, moving the atoms mostly along a, with 47% of its kinetic energy on Ag, 41% on F (17% on F3 and 16% on F2) and 12% on Si. Under 40 cm⁻¹ the fit can be off by tens of cm⁻¹, and can hide a weak instability. A mode can be low because its atoms are heavy, so these shares needn't show which atom is held most loosely.", "At 600 K its phonons are strongly damped. Heat then also shifts their frequencies, which is left out, and can change the value by a third or more.", "In its harmonic spectrum, by frozen waves, a mode at Γ or on the zone's boundary is too soft, beside the calculation's noise, to be sure of its frequency or that it's real."]}, "run_times": {"this_property": ["Drawing of randomly displaced supercells: 2 s on 4 vCPUs (AMD EPYC).", "r²SCAN single point, 66 runs: from 6 s (56 atoms, 2×2×2 k-mesh) to 14 s (70 atoms, 2×2×2 k-mesh) on 16 vCPUs (AMD EPYC), summing to 9.4 min.", "r²SCAN single point, 38 runs: from 9 s (56 atoms, 2 k-points) to 22 s (42 atoms, 2×2×2 k-mesh) on 4 vCPUs, summing to 9.0 min.", "r²SCAN DFPT permittivity and Born charges with their ground state (14 atoms, 48 k-points, further k-points of its own for the field's response): 18 s on 16 vCPUs (AMD EPYC).", "phono3py and FourPhonon, phonon Boltzmann transport with three-phonon scattering and randomly sampled four-phonon processes, after a fit of force constants to given forces (14 atoms, 630 three-phonon q-points): 9.3 min on 16 vCPUs (AMD EPYC).", "Together these used 5.7 vCPU-hours."]}}